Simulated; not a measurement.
{"formula": "Ni5PtZn6", "space_group": "Cmmm", "property": "plasma frequency and Fermi velocity", "method": {"name": "r²SCAN", "program": "The DFT code and BoltzTraP2 26.3.1", "known_error": "In our tests on 28 metals, its plasma frequencies missed the measured ones by 13% in the median and were mostly too high, most of all in the magnets Fe and FeSn, at 1.7 and 2.6 times the measured."}, "notes": ["BoltzTraP2 interpolated the bands from 4379 irreducible k-points. The sums over the Fermi surface are at 300 K, without spin–orbit coupling. The plasma frequency is Drude's, unscreened. All electrons are taken to have one mean free path λ, which isn't calculated. Correlations that make electrons heavier are left out."], "structure": {"cell": {"a": 3.845, "b": 11.554, "c": 6.509}, "sites": [["Ni", "2a", 0, 0, 0], ["Ni", "4i", 0, 0.3329, 0], ["Ni", "4j", 0, 0.3308, 0.5], ["Pt", "2d", 0, 0, 0.5], ["Zn", "4l", 0, 0.5, 0.2377], ["Zn", "8n", 0, 0.1701, 0.2443]], "relaxed_in": "r²SCAN", "starting_structure": "a calculated one from the Alexandria database"}, "values": {"plasma_frequency_eV": 6.18, "rms_fermi_velocity_1e5_m_per_s": 8.17, "resistivity_times_mean_free_path_1e-16_ohm_m2": 10.8, "lowest_plasma_frequency_eV": 5.28, "highest_plasma_frequency_eV": 7.63, "resistivity_times_mean_free_path_along_best_axis_1e-16_ohm_m2": 7.08, "resistivity_times_mean_free_path_along_worst_axis_1e-16_ohm_m2": 14.8}, "ground_state": {"method": "r²SCAN", "program": "dft", "energy_above_hull_meV_per_atom": 9, "magnetic_order": "none"}, "notes_on_the_results": {"notes": ["The plasma frequency is 7.63 eV along c, 5.34 along b and 5.28 along a, with a root mean square of 6.18. On their own k-mesh, these sums have 0.26 states per eV and atom at the Fermi level.", "The resistivity times λ is 7.08 × 10⁻¹⁶ Ω m² along c, 14.6 along b and 14.8 along a, with a harmonic mean of 10.8."]}, "run_times": {"this_property": ["r²SCAN single point with band energies, 13 runs (12 atoms, 288 k-points): from 10 s (bands at 99 k-points) to 35 s (bands at 1,095 k-points) on 16 vCPUs (AMD EPYC), summing to 5.3 min.", "BoltzTraP2, band interpolation and Boltzmann transport, 4 runs (12 atoms, 7 bands): from 13 s (99 irreducible k-points) to 22 s (1,576 irreducible k-points) on 4 vCPUs (AMD EPYC), summing to 68 s.", "BoltzTraP2, band interpolation and Boltzmann transport (12 atoms, 7 bands, 4,379 irreducible k-points): 2.0 min on 32 vCPUs (AMD EPYC).", "Together these used 2.5 vCPU-hours."]}}